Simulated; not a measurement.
{"formula": "La4InBiO", "space_group": "Cmcm", "property": "plasma frequency and Fermi velocity", "method": {"name": "r²SCAN+rVV10", "program": "The DFT code and BoltzTraP2 26.3.1", "known_error": "In our tests on 28 metals, its plasma frequencies missed the measured ones by 13% in the median and were mostly too high, most of all in the magnets Fe and FeSn, at 1.7 and 2.6 times the measured."}, "notes": ["BoltzTraP2 interpolated the bands from 622 irreducible k-points. The sums over the Fermi surface are at 300 K, without spin–orbit coupling. The plasma frequency is Drude's, unscreened. All electrons are taken to have one mean free path λ, which isn't calculated. Correlations that make electrons heavier are left out.", "These are the figures of the magnetic order that is given, and can change much with that order.", "The remaining notes are on the crystal's structure and ground state.", "r²SCAN+rVV10 can give a metal moments that are too large, or that the real one lacks, and can choose the wrong order."], "structure": {"cell": {"a": 6.798, "b": 18.253, "c": 6.735}, "sites": [["La", "4c", 0, 0.0631, 0.25], ["La", "4c", 0, 0.4213, 0.25], ["La", "8d", 0.25, 0.25, 0], ["In", "4c", 0, 0.8846, 0.25], ["Bi", "4c", 0, 0.6116, 0.25], ["O", "4c", 0, 0.2923, 0.25]], "relaxed_in": "r²SCAN+rVV10", "starting_structure": "a calculated one from the Alexandria database"}, "values": {"plasma_frequency_eV": 2.1, "rms_fermi_velocity_1e5_m_per_s": 2.7, "resistivity_times_mean_free_path_1e-16_ohm_m2": 32.3, "lowest_plasma_frequency_eV": 1.76, "highest_plasma_frequency_eV": 2.49, "resistivity_times_mean_free_path_along_best_axis_1e-16_ohm_m2": 22.7, "resistivity_times_mean_free_path_along_worst_axis_1e-16_ohm_m2": 45.1, "spin_polarisation_of_current_percent": 27}, "ground_state": {"method": "r²SCAN+rVV10", "program": "dft", "energy_above_hull_meV_per_atom": 81, "magnetic_order": "ferromagnetic"}, "notes_on_the_results": {"notes": ["The plasma frequency is 2.49 eV along c, 2.00 along a and 1.76 along b, with a root mean square of 2.10.", "The resistivity times λ is 22.7 × 10⁻¹⁶ Ω m² along c, 37.5 along a and 45.1 along b, with a harmonic mean of 32.3.", "The mean plasma frequency is 1.68 eV for the majority spin and 1.27 eV for the minority spin, which add in squares. In these sums the two spins have 0.47 and 0.22 states per eV and atom, with root-mean-square velocities of 2.62 and 2.87 × 10⁵ m/s. With one relaxation time, the current's spin polarisation is 27%, in favour of the majority spin."]}, "run_times": {"this_property": ["r²SCAN+rVV10 single point with band energies, 7 runs (14 atoms, 240 k-points, spin-polarised): from 42 s (bands at 98 k-points) to 2.8 min (bands at 320 k-points) on 16 vCPUs, summing to 13 min.", "BoltzTraP2, band interpolation and Boltzmann transport, 4 runs (14 atoms, 17 bands): from 3 s (42 irreducible k-points) to 6 s (622 irreducible k-points) on 4 vCPUs (AMD EPYC), summing to 16 s.", "Together these used 3.4 vCPU-hours."]}}